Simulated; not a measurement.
{"formula": "HfO2", "space_group": "Fm-3m", "property": "phonon spectrum", "method": {"name": "harmonic phonons by finite displacements in r²SCAN", "program": "Our DFT code for the forces and phonopy 4.13 for the interpolation, with our own scripts for the force constants and sums", "known_error": "In our tests of r²SCAN, 11 of 136 crystals with a measured structure had an imaginary mode, and in 7 crystals whose lowest mode was at 20i to 73i cm⁻¹, VASP's lay within 9 cm⁻¹ of it."}, "notes": ["The force constants are from frozen waves at 19 distinct wavevectors, on a superlattice that is at least 20 Å across.", "The LO–TO splitting is from Born charges and ε∞ found by perturbation theory in our DFT code with r²SCAN.", "The optical frequencies at Γ are without the shift of the longitudinal modes.", "The zone's boundary is listed only where a wave doubles the cell.", "The dispersion's lines are in the reciprocal axes of the conventional cell, and run from Γ up to the wave that doubles the primitive cell. A point with * is interpolated, which is least sure for the lowest branches, and can make a real mode imaginary. At ζ = 0 the longitudinal modes have their shift for that direction.", "A negative frequency is an imaginary one.", "The values leave out spin–orbit coupling.", "The remaining notes are on the crystal's structure and ground state.", "The gap in r²SCAN is typically 20 to 30% too narrow, by our tests."], "caution": "Some of these results are doubtful; see the notes after them.", "values": {"has_imaginary_modes": true, "most_imaginary_frequency_cm-1": -230, "most_imaginary_at": "X", "highest_frequency_cm-1": 709, "optical_frequencies_at_gamma_cm-1": [238, 238, 238, 593, 593, 593], "highest_longitudinal_frequency_at_gamma_cm-1": 634, "frequencies_at_zone_boundary_cm-1": {"X": [-230, 100, 100, 260, 303, 303, 576, 576, 709], "L": [90, 90, 195, 411, 411, 515, 524, 524, 602]}, "dispersion_cm-1": {"(ζ, 0, 0)": {"ζ = 0": [0, 0, 0, 238, 238, 593, 593, 593, 634], "ζ = 1/4": [43, 43, 116, 237, 237, 557, 593, 593, 645], "ζ = 1/2": [78, 78, 201, 250, 250, 439, 589, 589, 671], "ζ = 3/4": [95, 95, 183, 247, 284, 284, 581, 581, 698], "ζ = 1": [-230, 100, 100, 260, 303, 303, 576, 576, 709]}, "(ζ, ζ, 0)": {"ζ = 0": [0, 0, 0, 238, 238, 593, 593, 593, 634], "ζ = 1/4": [61, 75, 134, 234, 329, 551, 566, 594, 633], "ζ = 1/2": [91, 120, 194, 215, 435, 464, 484, 598, 645], "ζ = 3/4": [-115, 97, 154, 214, 332, 369, 549, 587, 687], "ζ = 1": [-230, 100, 100, 260, 303, 303, 576, 576, 709]}, "(ζ, ζ, ζ)": {"ζ = 0": [0, 0, 0, 238, 238, 593, 593, 593, 634], "ζ = 1/8*": [53, 53, 82, 262, 262, 579, 586, 586, 630], "ζ = 1/4": [79, 79, 149, 323, 323, 551, 567, 567, 621], "ζ = 3/8*": [88, 88, 186, 383, 383, 523, 541, 541, 609], "ζ = 1/2": [90, 90, 195, 411, 411, 515, 524, 524, 602]}}, "density_of_states": {"bin_width_cm-1": 40, "percent_of_modes": [0, 2, 16, 5, 8, 5, 6, 5, 4, 4, 4, 3, 4, 6, 12, 5, 6, 2], "percent_imaginary": 1.4}, "mean_frequency_cm-1": null, "zero_point_energy_meV_per_atom": null, "vibrational_entropy_J_per_K_mol_atoms": null, "isochoric_heat_capacity_J_per_K_mol_atoms": null}, "measured": ["Measured on HfO2 (monoclinic, P21/c): highest zone-centre phonon 774 cm⁻¹ (highest Raman-active mode, Raman spectroscopy).", "Measured on HfO2 (P21/c): highest zone-centre phonon 773 cm⁻¹ (Raman scattering)."], "structure": {"cell": {"a": 5.058}, "sites": [["Hf", "4a", 0, 0, 0], ["O", "8c", 0.25, 0.25, 0.25]], "relaxed_in": "r²SCAN", "starting_structure": "a calculated one from the Materials Project"}, "ground_state": {"method": "r²SCAN", "program": "our DFT code", "energy_above_hull_meV_per_atom": 81, "magnetic_order": "none"}, "notes_on_the_results": {"notes": ["There are imaginary modes at 4 of the 19 wavevectors that were calculated. The lowest calculated mode is 230i cm⁻¹ at X. It has 100% of its kinetic energy on O, and moves the atoms mostly along the wavevector. O moves furthest. So the crystal would distort at 0 K, unless zero-point motion prevents it. Heat can make such a structure stable, which harmonic phonons can't show.", "The sums over the modes don't count as values, since they need every mode to be real. With every imaginary mode, which is 1.4% of all, taken as a real one of the same size, the sums over the zone give a mean frequency of 354 cm⁻¹, a zero-point energy of 65.9 meV per atom, and at 298 K an entropy of 20.6 and a heat capacity of 19.0 J/(K·mol of atoms).", "The remaining notes are on the crystal's structure and ground state.", "The crystal lies 81 meV per atom above another structure of this formula, a measured one (COD 1528988) in space group P2_1/c."]}, "run_times": {"this_property": ["Our DFT code, r²SCAN single point, 15 runs: from 5 s (3 atoms, 8×8×8 k-mesh) to 29 s (12 atoms, 128 k-points) on 4 vCPUs (AMD EPYC), summing to 4.7 min.", "Our DFT code, r²SCAN single point, 26 runs (24 atoms, 64 k-points): 11 to 21 s each on 16 vCPUs (AMD EPYC), summing to 7.3 min.", "Our DFT code, r²SCAN DFPT permittivity and Born charges with their ground state (3 atoms, 7×7×7 k-mesh, further k-points of its own for the field's response): 7 s on 4 vCPUs (AMD EPYC).", "phonopy, phonon spectrum and thermal properties from given force constants (3 atoms): 2 s on 4 vCPUs (AMD EPYC).", "phonopy, phonon density of states from given force constants (3 atoms): 8 s on 4 vCPUs (AMD EPYC).", "phonopy, phonon dispersion from given force constants (3 atoms): 3 s on 4 vCPUs (AMD EPYC).", "Together these used 2.3 vCPU-hours."]}}